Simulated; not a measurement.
{"formula": "CdAl2Se4", "space_group": "Fd-3m", "property": "band gap under pressure", "method": {"name": "r²SCAN, from cells of slightly less and more volume with the shape and atoms relaxed, at 0 K", "program": "dft", "known_error": "In our tests of r²SCAN on nine mostly stiff crystals without moments, the gap's dE/d ln V was on average 1.0 eV from the measured one and its dE/dP 7 meV per GPa, though a soft crystal's error per GPa can be many times that."}, "notes": ["The remaining notes are on the crystal's structure and ground state.", "A real form can lie above another if it is made at high pressure or temperature. DFT can also misrank two forms, as r²SCAN puts rutile above anatase, and hcp Co above bcc.", "The gap in r²SCAN is typically 20 to 30% too narrow, by our tests."], "caution": "The crystal's structure or ground state is in some doubt; see the notes after the results.", "structure": {"origin_choice": 2, "cell": {"a": 10.865}, "sites": [["Cd", "8a", 0.125, 0.125, 0.125], ["Al", "16d", 0.5, 0.5, 0.5], ["Se", "32e", 0.2636, 0.2636, 0.2636]], "relaxed_in": "r²SCAN", "starting_structure": "a calculated one from the Materials Project"}, "values": {"gap_slope_with_pressure_meV_per_GPa": 92.1, "gap_slope_with_log_volume_eV": -6.57, "least_direct_gap_slope_with_log_volume_eV": -6.52, "hydrostatic_bulk_modulus_GPa": 71.4}, "measured": ["Measured on CdAl2Se4 (tetragonal, chalcopyrite type, I-4): bulk modulus 52.1 GPa (Birch-Murnaghan fit).", "Measured on CdAl2Se4 (defect chalcopyrite, I-4): bulk modulus 52.1 GPa (second-order Birch-Murnaghan fit, high-pressure X-ray diffraction)."], "ground_state": {"method": "r²SCAN", "program": "dft", "energy_above_hull_meV_per_atom": 58, "band_gap_eV": 2.05, "magnetic_order": "none"}, "notes_on_the_results": {"notes": ["With 2% less and more volume (steps of 0.02 in ln V), and the shape and atoms relaxed, the pressure changes by +1.49 and −1.37 GPa, which is a bulk modulus of 71.4 GPa.", "The r²SCAN gap changes by +132 meV when squeezed and by −131 meV when stretched, so dE/d ln V is −6.57 eV and dE/dP is 92.1 meV per GPa.", "The least direct gap changes by +130 meV when squeezed and by −130 meV when stretched, so its dE/d ln V is −6.52 eV and its dE/dP is 91.3 meV per GPa.", "The remaining notes are on the crystal's structure and ground state.", "The crystal lies 58 meV per atom above another structure of this formula, a measured one (COD 1537367) in space group I-4."]}, "run_times": {"this_property": ["r²SCAN relaxation in a fixed cell, 3 runs (14 atoms, 5×5×5 k-mesh): from 5 s (1 step) to 10 s (3 steps) on 16 vCPUs (AMD EPYC), summing to 22 s.", "r²SCAN single point with band energies, 3 runs (14 atoms, 3×3×3 k-mesh, bands at 9 k-points): 9 s each on 4 vCPUs (AMD EPYC), summing to 27 s.", "Together these used 7.7 vCPU-minutes."]}}